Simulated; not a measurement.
{"formula": "YRh2Ga", "space_group": "P4/mmm", "property": "electric field gradients and quadrupole couplings", "method": {"name": "r²SCAN", "program": "dft", "known_error": "In our tests on 74 crystals, 83 quadrupole couplings of various elements lay typically 10% from the measured ones, and within 25% four times in five, though small ones can be far off."}, "notes": ["The gradients are for atoms at rest. Vzz is the tensor's principal value of largest size. A coupling is the size of eQVzz/h, for the isotope's tabulated quadrupole moment Q (Stone, IAEA, INDC(NDS)-0833, 2021)."], "caution": "Some of these results are doubtful; see the notes after them.", "values": {"sites": {"Y": {"Vzz_1e21_V_per_m2": 2.81, "asymmetry": 0.0}, "Rh": {"Vzz_1e21_V_per_m2": -6.85, "asymmetry": 0.34}, "Ga": {"Vzz_1e21_V_per_m2": 2.77, "asymmetry": 0.0, "Vzz_axis": "along c", "isotope": "69Ga", "quadrupole_coupling_size_MHz": 11.4, "highest_NQR_line_MHz": 5.72}}}, "structure": {"cell": {"a": 4.332, "c": 3.5}, "sites": [["Y", "1a", 0, 0, 0], ["Rh", "2e", 0, 0.5, 0.5], ["Ga", "1c", 0.5, 0.5, 0]], "relaxed_in": "r²SCAN", "starting_structure": "a calculated one from the Open Quantum Materials Database"}, "ground_state": {"method": "r²SCAN", "program": "dft", "energy_above_hull_meV_per_atom": 64, "magnetic_order": "none"}, "notes_on_the_results": {"notes": ["By Löwdin's projections, Ga's p orbital along the axis of Vzz holds 0.72 electrons, and the two across it 0.80 each on average. These counts move charge from anions to cations, so they compare only between sites with like neighbours, and to about 0.03 electron. In our tests an imbalance of under 0.2 electron followed the gradient poorly.", "At Y and Rh, a coarser mesh of k-points may change the gradient by up to a quarter, or by 0.04 × 10²¹ V/m² where it is small.", "The remaining notes are on the crystal's structure and ground state.", "The crystal lies 64 meV per atom above another structure of this formula, one from Alexandria in space group R-3m."]}, "run_times": {"this_property": ["r²SCAN single point with electric field gradients (4 atoms, 14,904 k-points): 27 s on 16 vCPUs (Intel Xeon).", "r²SCAN single point with electric field gradients (4 atoms, 5,880 k-points): 19 s on 4 vCPUs (Intel Xeon).", "r²SCAN single point (4 atoms, 3,146 k-points): 25 s on 4 vCPUs (Intel Xeon).", "Together these used 10 vCPU-minutes."]}}